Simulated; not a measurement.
{"formula": "Rb3HoSb2Te6", "space_group": "C2/m", "property": "relaxed structure and formation energy", "method": {"name": "r²SCAN+rVV10", "program": "our DFT code"}, "notes": ["A learned potential took the relaxation's first steps, and DFT finished it. No distortion of lower symmetry was looked for, except any that an order of spins or orbitals brings, so the crystal may be unstable against one.", "The values with spin–orbit coupling rest on a further run, with no atom moved. All the others leave it out. In our tests on six compounds, our DFT code and VASP differed by 0.01 eV per atom on average in the coupling's effect on the formation energy.", "The hull is built from a list of measured and predicted phases of these elements, in the same method. Most of those were relaxed by a learned potential and then loosely by DFT, which in a few left the potential's cell as it was.", "A label such as Rb1 counts that element's sites, in the structure's order.", "The formation energy is relative to bcc Rb, hcp Ho (taken without spin, though weak 5d moments would lower that metal by about 20 meV per atom in r²SCAN with 4f frozen), rhombohedral Sb and trigonal Te.", "Our list of phases has no other structure of this formula, so none was compared.", "Ho is calculated as trivalent, with its 4f electrons held in the core, so their moment and levels are left out. Its PAW file is pslibrary's, regenerated with an added f projector that was set by agreement with VASP.", "Holding 4f in the core leaves false steps in formation energy from one lanthanide to the next. The energy above the hull mostly cancels these steps. A frozen 4f shell overstates the lanthanides' contraction. In our r²SCAN tests against measured cells, insulators' volumes were typically 2% too large with Pr or Nd and 1 to 2% too small with Dy to Tm, against 0.5% too large with Y, La or Lu.", "The gap in r²SCAN+rVV10 is typically 20 to 30% too narrow, by our tests.", "With spin–orbit coupling a gap in r²SCAN+rVV10 is usually too narrow, so it needn't be nearer the real one than the gap without.", "Its values with spin–orbit coupling are our DFT code's without it, plus the changes that VASP finds in r²SCAN, since our DFT code can't add it with our PAW files that hold 4f electrons in the core."], "structure": {"cell": {"a": 7.774, "b": 13.464, "c": 8.819, "beta": 107.08}, "sites": [["Rb", "2a", 0, 0, 0], ["Rb", "4g", 0, 0.3325, 0], ["Ho", "2d", 0, 0.5, 0.5], ["Sb", "4h", 0, 0.1666, 0.5], ["Te", "4i", 0.2339, 0, 0.6994], ["Te", "8j", 0.2327, 0.3337, 0.6991]], "relaxed_in": "r²SCAN+rVV10", "before_relaxation": {"source": "a calculated one from the Alexandria database", "space_group": "C2/m", "cell": {"a": 7.879, "b": 13.645, "c": 8.932, "beta": 107.09}, "sites": [["Rb", "2a", 0, 0, 0], ["Rb", "4g", 0, 0.332, 0], ["Ho", "2d", 0, 0.5, 0.5], ["Sb", "4h", 0, 0.1665, 0.5], ["Te", "4i", 0.2332, 0, 0.6966], ["Te", "8j", 0.2315, 0.3338, 0.6962]]}}, "values": {"formation_energy_eV_per_atom": -0.95, "energy_above_hull_meV_per_atom": 1, "band_gap_eV": 1.61, "gap_is_direct": false, "least_direct_gap_eV": 1.73, "density_g_per_cm3": 5.38, "volume_Å3_per_atom": 36.77, "magnetic_order_without_4f_moments": "none", "formation_energy_with_spin_orbit_eV_per_atom": -0.937, "band_gap_with_spin_orbit_eV": 1.47, "least_direct_gap_with_spin_orbit_eV": 1.61, "dimensions_of_bonding": 3, "is_polar": false, "nearest_neighbours_Å": {"Ho–Te": 3.08, "Sb–Te": 3.09, "Rb–Te": 3.62}, "neighbours": {"Rb1": "6 Te (4 at 3.62 and 2 at 3.63 Å) [RbTe₆ octahedron, angles 76 to 104°]", "Rb2": "6 Te (4 at 3.62 and 2 at 3.63 Å) [RbTe₆ octahedron, angles 76 to 104°]", "Ho": "6 Te at 3.08 Å [HoTe₆ octahedron, angles 87 to 93°]", "Sb": "6 Te at 3.09 Å [SbTe₆ octahedron, angles 87 to 93°]", "Te1": "1 Ho at 3.08 Å, 2 Sb at 3.09 Å and 3 Rb at 3.63 Å", "Te2": "1 Ho at 3.08 Å, 2 Sb at 3.09 Å and 3 Rb at 3.62 Å"}, "lowest_mixture_of_other_formulas": [{"formula": "RbSbTe2", "space_group": "R-3m", "share_of_atoms": 0.667, "formation_energy_eV_per_atom": -0.606, "structure_is_by_analogy": true}, {"formula": "RbHoTe2", "space_group": "R-3m", "share_of_atoms": 0.333, "formation_energy_eV_per_atom": -1.641, "structure_is_by_analogy": true}], "energy_above_that_mixture_meV_per_atom": 1}, "notes_on_the_results": {"notes": ["Through its 6 Te, Ho shares edges with 6 Sb. Through its 6 Te, Sb shares edges with 3 Ho and 3 Sb. That count leaves out Rb.", "No moments survive from a start with parallel spins.", "The band gap is indirect, from the zone-boundary point k = (0, 1, 0.5) to the zone-boundary point k = (0, 0, 0.5). The least direct gap lies at the zone-boundary point k = (0, 0, 0.5). Here k is in the reciprocal axes of the conventional cell.", "In VASP's r²SCAN, the gap with spin–orbit coupling is 1.49 eV, against 1.62 eV without it. Its band edges weren't searched for again with spin–orbit coupling, so its gap with that may be too wide."], "on_the_method": {"known_error": "On compounds with a large volume per atom in our tests, it missed measured formation enthalpies by 0.06 eV per atom and volumes by 1.7% on average. Its competing phases and elements may have used any of our builds. Put on one zero, their energies agreed within 0.13 meV per atom in nine of ten, but about one magnetic run in fifty ended in another state."}}, "run_times": {"relaxation_and_ground_state": ["The learned potential PET-OMat, first guess at the structure, which DFT may not use (12 atoms): 8 s on 4 vCPUs (Intel Xeon).", "Our DFT code, r²SCAN+rVV10 single point (12 atoms, 3×3×3 k-mesh, spin-polarised): 42 s on 4 vCPUs (Intel Xeon).", "Our DFT code, r²SCAN+rVV10 relaxation, 2 runs (12 atoms): 16 s (100 k-points, 2 steps) and 25 s (3×3×3 k-mesh, 6 steps) on 16 vCPUs (Intel Xeon).", "Our DFT code, r²SCAN+rVV10 single point with band energies, 2 runs (12 atoms, 3×3×3 k-mesh): 7 s (bands at 61 k-points) and 22 s (bands at 77 k-points) on 16 vCPUs.", "Our DFT code, r²SCAN+rVV10 single point with band energies (12 atoms, 3×3×3 k-mesh, bands at 15 k-points): 33 s on 4 vCPUs (Intel Xeon)."]}}